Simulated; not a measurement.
{"series": "Loss of OH from Mo(OH)Z5 as a radical, in the gas", "what_changes": "the ligand Z, which stays", "about": "These values are gathered from the members' own records, and the series may have further members that aren't given here. A pair of members is compared in the methods that have both. The methods disagree on it if two put it in opposite orders, each by more than any stated margin, and it's otherwise too close to tell if one is within that margin. Signs are counted likewise. A percentage is null where the mean size is within the margin. Agreement between methods doesn't show that they're right.", "quantities": [{"quantity": "the reaction's enthalpy at 298 K, in kJ/mol", "methods_and_checks": ["Single points, in Gaussian bases, on PBE0-D3(BJ) structures, with shared vibrational and spin–orbit terms. CCSD(T) is in a triple-zeta basis, with MP2's correction to quadruple zeta. A member may never have been made. The check that follows covers only the members that are marked as within it. On 30 measured transition metals' bond enthalpies (nearly all to F, Cl or methyl, and none of them to Zr or Hf), ωB97M-V is off by a mean of 18 kJ/mol (4.8%), and passes the marks that were set beforehand."], "members": [{"member": "MoF5(OH) (Z = F)", "ωB97M-V": 262.0, "PBE0-D3(BJ)": 270.1, "r²SCAN-D4": 312.6, "ωB97M(2)": 284.3, "CCSD(T)": 273.9}, {"member": "MoCl5(OH) (Z = Cl)", "ωB97M-V": 168.6, "PBE0-D3(BJ)": 185.0, "r²SCAN-D4": 221.3, "ωB97M(2)": 203.1, "CCSD(T)": 190.4}, {"member": "Mo(OH)6 (Z = OH, hydroxo)", "ωB97M-V": 199.5, "PBE0-D3(BJ)": 205.5, "r²SCAN-D4": 244.6, "ωB97M(2)": 226.0, "CCSD(T)": 216.0}], "agreement": {"margin": 4.0, "all methods": {"on_each_member's_sign": {"agree": 3, "disagree": 0}, "on_each_pair's_order": {"agree": 3, "disagree": 0}}, "PBE0-D3(BJ) against ωB97M-V": {"on_each_member's_sign": {"agree": 3, "disagree": 0}, "on_each_pair's_order": {"agree": 3, "disagree": 0}, "mean_difference": 10.2, "mean_absolute_difference_as_percent_of_the_mean_size": 4.8, "mean_absolute_difference_in_changes_between_members_as_percent_of_their_mean_size": 11.1}, "r²SCAN-D4 against ωB97M-V": {"on_each_member's_sign": {"agree": 3, "disagree": 0}, "on_each_pair's_order": {"agree": 3, "disagree": 0}, "mean_difference": 49.5, "mean_absolute_difference_as_percent_of_the_mean_size": 23.6, "mean_absolute_difference_in_changes_between_members_as_percent_of_their_mean_size": 8.1}, "ωB97M(2) against ωB97M-V": {"on_each_member's_sign": {"agree": 3, "disagree": 0}, "on_each_pair's_order": {"agree": 3, "disagree": 0}, "mean_difference": 27.8, "mean_absolute_difference_as_percent_of_the_mean_size": 13.2, "mean_absolute_difference_in_changes_between_members_as_percent_of_their_mean_size": 13.1}, "CCSD(T) against ωB97M-V": {"on_each_member's_sign": {"agree": 3, "disagree": 0}, "on_each_pair's_order": {"agree": 3, "disagree": 0}, "mean_difference": 16.7, "mean_absolute_difference_as_percent_of_the_mean_size": 8.0, "mean_absolute_difference_in_changes_between_members_as_percent_of_their_mean_size": 10.6}}}, {"quantity": "the length of the bond that breaks, in Å", "methods_and_checks": ["Relaxed in PBE0-D3(BJ), in the DFT code. On 33 measured gas-phase bond lengths, PBE0-D3(BJ) is off by a mean of 0.009 Å (0.5%), and passes the marks that were set beforehand."], "members": [{"member": "MoF5(OH) (Z = F)", "PBE0-D3(BJ)": 1.825}, {"member": "MoCl5(OH) (Z = Cl)", "PBE0-D3(BJ)": 1.834}, {"member": "Mo(OH)6 (Z = OH, hydroxo)", "PBE0-D3(BJ)": 1.947}]}]}